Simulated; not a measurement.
{"formula": "Na4Pt3O8", "space_group": "R-3m", "property": "effective masses", "method": {"name": "r²SCAN without spin–orbit coupling or phonons, as the bare bands' conductivity masses, averaged over each edge's carriers at 300 K", "program": "The DFT code and BoltzTraP2 26.3.1"}, "notes": ["A carrier's mass is the harmonic mean over directions.", "The distance to the next band is the least at one k-point, among the states within 0.1 eV of the edge.", "Spin–orbit coupling on its heavy atoms can change the masses markedly.", "Coordinates of k are in the reciprocal axes of the conventional cell.", "The remaining notes are on the crystal's structure and ground state.", "In our tests on compounds of Rh, Ir, Pd, Pt or Au with oxygen or a halogen, the gap in r²SCAN was typically 30 to 50% narrower than HSE06's, which may itself be too wide."], "caution": "Some of these results are doubtful; see the notes after them.", "structure": {"cell": {"a": 6.211, "c": 16.969}, "sites": [["Na", "3a", 0, 0, 0], ["Na", "3b", 0, 0, 0.5], ["Na", "6c", 0, 0, 0.3544], ["Pt", "9d", 0.5, 0, 0.5], ["O", "6c", 0, 0, 0.2224], ["O", "18h", 0.1523, 0.8477, 0.1012]], "relaxed_in": "r²SCAN", "starting_structure": "a calculated one from the Alexandria database"}, "values": {"electron_mass_mₑ": 1.4, "electron_masses_by_direction_mₑ": {"in the ab plane": 1.2, "along c": 2.1}, "electron_density_of_states_mass_mₑ": 4.3, "effective_density_of_conduction_states_at_300_K_per_cm3": 2.2e+20, "conduction_bottom_at": "near k = (0, 0.41, 1.03)", "distance_to_the_next_conduction_band_eV": 0.01, "hole_mass_mₑ": 5.4, "hole_masses_by_direction_mₑ": {"in the ab plane": 7.8, "along c": 3.4}, "hole_density_of_states_mass_mₑ": 14, "effective_density_of_valence_states_at_300_K_per_cm3": 1.3e+21, "valence_top_at": "near k = (0, 0.41, 1.03)", "distance_to_the_next_valence_band_eV": 0.38}, "ground_state": {"method": "r²SCAN", "program": "dft", "energy_above_hull_meV_per_atom": 42, "magnetic_order": "none"}, "notes_on_the_results": {"notes": ["The gap of these bands, 1.41 eV, is well under HSE06's with spin–orbit coupling, 2.92, so their edges may be other states than the real ones, or have other shapes."], "on_the_method": {"known_error": "We have no test on bands as narrow as its holes', whose masses depend strongly on the functional, and whose real carriers often hop as small polarons."}}, "run_times": {"this_property": ["r²SCAN single point with band energies, 2 runs (15 atoms, 4×4×4 k-mesh): 7 s (bands at 2 k-points) and 8 s (bands at 40 k-points) on 4 vCPUs.", "r²SCAN single point with band energies, 5 runs (15 atoms, 4×4×4 k-mesh): from 9 s (bands at 256 k-points) to 18 s (bands at 235 k-points) on 16 vCPUs, summing to 65 s.", "BoltzTraP2, band interpolation and Boltzmann transport (15 atoms, 4 bands, 748 irreducible k-points): 37 s on 4 vCPUs (AMD EPYC).", "Together these used 21 vCPU-minutes."]}}